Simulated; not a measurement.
{"formula": "NaPrTe2", "space_group": "Fd-3m", "property": "point defect", "of": {"defect": "Mg on Na's site"}, "method": {"name": "HSE06 supercell at one k-point, with the atoms held where r²SCAN+rVV10 left them after a search in PBEsol, and corrected for its size", "program": "VASP 6.6.1, with our DFT code for the band gap and the permittivities, and pydefect 0.10.1 for the correction"}, "notes": ["Charges from +1 to −1 were calculated, in a supercell of 64 atoms whose images lie 12.9 Å apart. There, at one mean-value k-point, away from Γ, VASP relaxed nine defect structures with PBEsol, and then, with r²SCAN+rVV10, the best at each charge that the defect held. A relaxation stops, often at its first step in the second functional, once it is predicted to gain under 4 meV more in the first or 8 meV in the second, and that gain is counted. One that runs out of steps may have up to 50 meV left. The size correction (after Kumagai and Oba) uses a static permittivity of 15.7.", "Only the nearest neighbours are listed, so longer bonds may be left out.", "A shallow level's depth isn't the hybrid's own, since the model takes its mass and permittivity from the study in r²SCAN.", "The remaining notes are on the crystal's structure and ground state.", "Pr is calculated as trivalent, with its 4f electrons held in the core, so their moment and levels are left out. Its PAW file is pslibrary's, regenerated with an added f projector that was set by agreement with VASP.", "The gap in r²SCAN+rVV10 is typically 20 to 30% too narrow, by our tests.", "With spin–orbit coupling a gap in r²SCAN+rVV10 is usually too narrow, so it needn't be nearer the real one than the gap without.", "The ground state's values with spin–orbit coupling are our DFT code's without it, plus the changes that VASP finds in r²SCAN, since our DFT code can't add it with our PAW files that hold 4f electrons in the core."], "caution": "Some of these results are doubtful; see the notes after them.", "values": {"host_band_gap_eV": 1.62, "stable_charges": [1, 0], "transition_levels": [{"charges": "+1/0", "above_valence_band_eV": 1.6, "below_conduction_band_eV": 0.02, "kind": "shallow donor"}]}, "structure": {"origin_choice": 2, "cell": {"a": 12.869}, "sites": [["Na", "16c", 0, 0, 0], ["Pr", "16d", 0.5, 0.5, 0.5], ["Te", "32e", 0.2516, 0.2516, 0.2516]], "relaxed_in": "r²SCAN+rVV10", "starting_structure": "a measured one from the Crystallography Open Database"}, "ground_state": {"method": "r²SCAN+rVV10", "program": "our DFT code", "energy_above_hull_meV_per_atom": 0, "magnetic_order_without_4f_moments": "none"}, "notes_on_the_results": {"notes": ["VASP then ran HSE06 on two of the defect's structures and on the perfect cell, with the atoms held. Those are the states that were stable in r²SCAN or might become so, and the hybrid hasn't tested any other charge. The valence-band top is the perfect cell's highest level, moved by r²SCAN's step from its k-point to the true top, and the gap of 1.6 eV is HSE06's by our DFT code. These values leave out spin–orbit coupling, which narrows the ground state's gap by 0.29 eV. The 4f electrons of Pr are held in the core, so any band edge, level or trapping that they would bring is left out.", "As the Fermi level rises through the gap, the defect's charge goes from +1 to 0. (+1/0) is shallow: no deeper state of its electron was found, and a hydrogen-like model with a calculated band mass of 0.42 free-electron masses binds it by roughly 0.023 eV. No negative state was found to be stable in the gap.", "Counting from the valence-band top, the study from r²SCAN+rVV10's energies, in the same gap, has (+1/0) shallow, about 0.023 eV from the conduction-band bottom by a hydrogen-like model.", "At a charge of +1, it has 6 Te at 3.11 to 3.14 Å, where Na had 6 Te at 3.24 Å.", "In HSE06 some of the charge is in a band at a charge of 0, so that state is left out.", "At a charge of −1 the extra electrons spread widely from each of the search's usual starting structures that settled in PBEsol, whose conduction band lies too low. So three distorted starting structures were relaxed again at a k-point where that band lies 0.38 eV higher. None gave a settled structure with those electrons localised in the gap. A DX centre isn't ruled out.", "These further numbers aren't settled. A state at a charge of 0 isn't counted, since some of the charge is in a band. If it is counted, then by HSE06's own states, at +1 and 0, (+1/0) lies 0.19 eV inside the conduction band. The energy of so spread an electron depends on the cell. At its one k-point, the perfect crystal's lowest empty level lies 0.31 eV above the conduction-band bottom, and the electron gains up to 0.06 eV by exchange with itself.", "The remaining notes are on the crystal's structure and ground state.", "The ground state's band edges weren't searched for again with spin–orbit coupling, so its gap with that may be too wide."], "on_the_method": {"known_error": "Twenty donors' levels were 0.13 eV from measured ones on average, but the eight deeper than 0.1 eV were 0.3 off and the worst 1.2."}}, "run_times": {"this_property": ["Our DFT code, r²SCAN single point, 2 runs (16 atoms): 5 s (16 k-points) and 10 s (4×4×4 k-mesh) on 4 vCPUs.", "Our DFT code, r²SCAN single point with band energies, 3 runs (16 atoms): from 9 s (16 k-points, bands at 2 k-points) to 35 s (16 k-points, bands at 22 k-points) on 4 vCPUs (Intel Xeon), summing to 59 s.", "Our DFT code, HSE06 single point (16 atoms, 3×3×3 k-mesh): 66 s on 16 vCPUs (Intel Xeon).", "Our DFT code, r²SCAN DFPT Γ-point phonons, permittivity and Born charges with their ground state (16 atoms, 4×4×4 k-mesh, 6×6×6 k-mesh for the field's response in a reduced basis): 2.1 min on one H100 GPU.", "pydefect, finite-size charge corrections, 10 runs: 2 s each on 4 vCPUs, summing to 20 s.", "Its runs, timed or not, include those on the perfect crystal, and the semilocal search for the defect's structures."]}}